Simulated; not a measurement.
{"formula": "CdInPSe", "space_group": "R3m", "property": "point defect", "of": {"defect": "P on Se's site"}, "method": {"name": "HSE06 supercell at one k-point, with the atoms held where r²SCAN+rVV10 left them after a search in PBEsol, and corrected for its size", "program": "VASP 6.6.1, with our DFT code for the band gap and the permittivities, and pydefect 0.10.1 for the correction"}, "notes": ["Charges from +1 to −1 were calculated, in a supercell of 48 atoms whose images lie 11.2 Å apart. There, at one mean-value k-point, away from Γ, VASP relaxed ten defect structures with PBEsol, and then, with r²SCAN+rVV10, the best at each charge that the defect held. A relaxation stops, often at its first step in the second functional, once it is predicted to gain under 4 meV more in the first or 8 meV in the second, and that gain is counted. One that runs out of steps may have up to 50 meV left. The size correction (after Kumagai and Oba) uses a static permittivity of 11.3 to 11.4 by axis.", "Only the nearest neighbours are listed, so longer bonds may be left out."], "caution": "Some of these results are doubtful; see the notes after them.", "structure": {"cell": {"a": 4.211, "c": 20.953}, "sites": [["Cd", "3a", 0, 0, 0], ["In", "3a", 0, 0, 0.4903], ["P", "3a", 0, 0, 0.1207], ["Se", "3a", 0, 0, 0.6165]], "relaxed_in": "r²SCAN+rVV10", "starting_structure": "a calculated one, made by putting other elements into a structure from the Materials Project or the Crystallography Open Database and relaxing it with the learned potential PET-OMat"}, "values": {"host_band_gap_eV": 1.36, "stable_charges": [0, -1], "transition_levels": [{"charges": "0/-1", "above_valence_band_eV": null, "below_conduction_band_eV": null}]}, "ground_state": {"method": "r²SCAN+rVV10", "program": "our DFT code", "energy_above_hull_meV_per_atom": 18, "magnetic_order": "none"}, "notes_on_the_results": {"notes": ["VASP then ran HSE06 on three of the defect's structures and on the perfect cell, with the atoms held. Those are the states that were stable in r²SCAN or might become so, and the hybrid hasn't tested any other charge. The valence-band top is the perfect cell's highest level, moved by r²SCAN's step from its k-point to the true top, and the gap of 1.4 eV is HSE06's by our DFT code.", "A carrier is widely spread in the hybrid. In so small a cell its exchange with itself and the size correction then make its level too deep, so that isn't settled. In our tests such acceptors came out 0.15 to 0.35 eV deeper than measured.", "As the Fermi level rises through the gap, the defect's charge goes from 0 to −1. (0/−1) isn't settled, and came out 0.29 eV above the valence-band top and 1.07 eV below the conduction-band bottom. No positive state was found to be stable in the gap (though the crossing (+1/0) lies only 0.08 eV inside the valence band).", "Counting from the valence-band top, the study from r²SCAN+rVV10's energies, in the same gap, has (0/−1) shallow, about 0.046 eV from the valence-band top by a hydrogen-like model.", "At a charge of −1, it has 3 Cd at 2.49 Å and 1 In at 2.50 Å, where Se had 1 In at 2.64 Å and 3 Cd at 2.65 Å. At a charge of 0, with one unpaired electron, it has 3 Cd at 2.48 to 2.51 Å and 1 In at 2.52 Å, where Se had 1 In at 2.64 Å and 3 Cd at 2.65 Å.", "At a charge of 0 a carrier has a wide orbital, which in so small a cell gains up to 0.10 eV too much by exchange with itself, so it may be bound that much less.", "The remaining notes are on the crystal's structure and ground state.", "At its size, the gap in r²SCAN+rVV10 is typically 20 to 40% too narrow, by our tests, and can be under half the real one."], "on_the_method": {"known_error": "This sort of defect wasn't checked systematically, but donors' levels deeper than 0.1 eV were 0.3 eV from measured ones on average, and anion vacancies' 0.5 eV."}}, "run_times": {"this_property": ["Our DFT code, r²SCAN single point, 2 runs (4 atoms): 6 s (108 k-points) and 8 s (392 k-points) on 4 vCPUs (AMD EPYC).", "Our DFT code, r²SCAN single point with band energies, 5 runs (4 atoms): from 7 s (242 k-points, bands at 12 k-points) to 17 s (242 k-points, bands at 150 k-points) on 4 vCPUs (AMD EPYC), summing to 50 s.", "Our DFT code, HSE06 single point with band energies (4 atoms, 196 k-points, bands at 1 k-point): 36 s on 16 vCPUs (AMD EPYC).", "Our DFT code, r²SCAN DFPT Γ-point phonons, permittivity and Born charges with their ground state (4 atoms, 242 k-points, 1,323-point k-mesh for the density and further k-points of its own for the field's response): 41 s on 16 vCPUs (AMD EPYC).", "pydefect, finite-size charge corrections, 11 runs: 2 to 3 s each on 4 vCPUs, summing to 29 s.", "Its runs, timed or not, include those on the perfect crystal, and the semilocal search for the defect's structures."]}}